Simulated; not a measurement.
{"material": "amorphous SiO₂/largely crystalline HfO₂ with an oxide layer of 50% In and 50% Sc", "family": "dipole layers between amorphous silica and largely crystalline hafnia", "design": {"dopant": "In", "codopant": "Sc", "share": 50}, "added_cations_1e14_per_cm2": {"In": 3.63, "Sc": 3.63}, "method": "Learned potentials made this structure. NEP89 quenched the two films, and PET-MAD relaxed them, and then, with every mass set to 25 u, melted the middle of the stack at 5000 K, held it at 3200 K for 4.5 ps, cooled it to 1400 K in 9 ps and then to 100 K, and relaxed it. r²SCAN at 500 eV (PAW, Γ point, dipole correction) then relaxed it for up to 12 steps, towards 0.12 eV/Å. Atoms tagged 0 stayed where the potentials put them, and those tagged 2 moved as one body. The undoped stacks' and crystalline oxides' values were calculated beforehand in the DFT code, with the same PAW files. A threshold shift is the vacuum step of a blank, which is the same stack with a layer of HfO₂, less this stack's.", "check_against_measurements": "This method missed its check: for six elements, differences between mean shifts were 0.32 V off, where 0.25 was allowed and predicting no change gives 0.44. That supports a large change's direction, and not its size. The other quantities are unchecked. No measured shift was compared for In. Measured with Sc alone, in other stacks: −0.05 V for a whole film of its oxide, with fixed charge taken out (Adachi et al., ECS Transactions 11(4), 157, 2007).", "limits": "There is no silicon channel, gate metal or fixed charge, and the layer was put at the interface by hand. The potentials have no explicit long-range electrostatics. PET-MAD's energies favour large dipoles more than r²SCAN's do, so it probably exaggerates differences between layers. The slab's free faces can set its gap. The melt's height is fixed by an assumed volume for each oxide, which the added thickness mostly repeats.", "note": "This is one small glass. Its step scatters from glass to glass by 0.6 to 1.2 V, depending on the layer, so only the mean of many is a prediction. A state's shares are as the DFT code divides it among the atoms, and another division would give other shares.", "zero_of_the_shifts": "The blank only adds HfO₂ to HfO₂, which should shift nothing, yet its vacuum step lies 0.26 ± 0.05 V from that of the stack with no layer, for an unknown cause. So the zero of these shifts is unsure by about that much, and those from the blank were mostly more negative than the measured ones. This layer's mean shift is negative from the blank and positive from the stack with no layer, so the calculation doesn't show which way it moves a threshold.", "threshold_shift_of_all_cells_V": {"mean": -0.08, "standard_error": 0.066, "cells": 127, "mean_from_the_stack_with_no_layer": 0.192}, "r2SCAN": {"vacuum_step_hafnia_less_silica_eV": 0.622, "slab_gap_eV": 2.346, "highest_filled_state_shares": {"O": 0.95, "Si": 0.0, "Hf": 0.04, "Sc": 0.0, "In": 0.02}, "lowest_empty_state_shares": {"O": 0.58, "Si": 0.11, "Hf": 0.0, "Sc": 0.02, "In": 0.3}, "threshold_shift_V": -1.912, "largest_force_left_eV_per_angstrom": 0.06, "dopants": {"In": {"effective_coordination_number": 4.64, "oxygen_bond_angstrom": 2.096, "share_of_its_oxygens_on_Si": 0.5, "share_of_its_oxygens_on_Hf": 0.5}, "Sc": {"effective_coordination_number": 4.54, "oxygen_bond_angstrom": 2.046, "share_of_its_oxygens_on_Si": 0.31, "share_of_its_oxygens_on_Hf": 0.62}}, "Si_O_Si_bridges": 40, "oxygens_on_one_Si": 16, "O_O_bonds": 0}, "structure_from_the_learned_potentials": {"cell_angstrom": [10.5, 10.5, 29.0], "elements": "O Si O Si O O O Si Si Si Si O O O O O O O Si O O O O O O O O Si Si O O O Si Si Si Si O O O O O Si O Si Si O O Si O O O Si Si Si O O Si O O O O O O O O O O Si Si O O Si O O O Hf Hf O O O O Hf Hf O O Hf O O O Hf Hf O Hf O O O O O O Hf Hf Hf O Hf Hf O O O O O O O O O Hf Hf Hf O O O O Hf Hf O O O Hf O O Hf O Hf Hf O Hf O O O O Hf O O O O Sc O O In In O O O In O In Sc Sc O O O O O Sc O", "tags": "00011100100010000111001100100010110000110000111000011111110011111011111012211122112222122111112111222211121111111112222122222211112121212212222211111111111111111111", "positions_angstrom": [[5.39, 8.342, 5.916], [2.246, 3.444, 6.0], [2.34, 6.485, 7.984], [3.576, 8.832, 11.097], [9.18, 5.158, 10.901], [3.267, 10.432, 10.905], [1.194, 2.421, 5.282], [0.856, 8.887, 6.498], [7.785, 4.602, 10.17], [4.861, 2.137, 6.614], [2.404, 6.354, 6.355], [0.125, 1.775, 7.607], [7.676, 7.164, 16.007], [1.341, 10.381, 6.061], [5.27, 7.155, 8.232], [6.27, 3.005, 6.626], [5.158, 4.375, 8.475], [3.125, 3.858, 9.942], [2.084, 1.053, 11.154], [5.663, 6.882, 13.166], [3.773, 2.955, 5.707], [7.704, 4.504, 8.51], [0.994, 0.402, 12.109], [3.671, 4.801, 12.383], [3.962, 6.274, 5.986], [1.108, 8.76, 8.096], [2.504, 8.004, 10.193], [6.443, 4.4, 7.479], [5.823, 9.786, 6.53], [7.312, 9.922, 5.941], [6.931, 0.8, 9.626], [1.628, 7.661, 5.76], [6.64, 3.211, 15.092], [6.696, 1.87, 10.805], [0.986, 2.712, 8.587], [5.941, 8.342, 9.087], [6.418, 5.698, 6.487], [5.719, 9.681, 8.158], [9.078, 0.515, 13.704], [8.548, 6.535, 13.41], [4.353, 1.982, 8.166], [0.433, 1.247, 6.104], [5.031, 0.62, 6.056], [8.786, 10.09, 6.493], [8.919, 6.983, 14.991], [5.084, 8.477, 10.477], [3.555, 8.326, 12.631], [1.553, 7.498, 8.997], [9.752, 8.802, 6.23], [9.444, 0.815, 5.642], [1.853, 4.984, 5.665], [2.683, 3.938, 11.521], [0.198, 5.112, 10.292], [4.484, 7.782, 13.911], [5.287, 4.154, 14.977], [2.582, 2.388, 12.01], [8.177, 0.038, 12.477], [5.258, 2.596, 10.574], [0.121, 3.906, 9.234], [8.699, 10.322, 8.109], [7.486, 8.521, 9.638], [6.714, 5.562, 10.961], [5.14, 9.092, 14.587], [0.39, 6.587, 9.667], [1.546, 1.674, 9.729], [2.088, 3.343, 7.599], [1.198, 4.699, 11.501], [8.076, 10.147, 9.576], [4.43, 3.175, 9.277], [7.764, 3.088, 10.707], [6.963, 1.144, 12.202], [5.295, 6.881, 6.63], [5.667, 9.168, 17.786], [7.689, 0.529, 23.714], [7.361, 9.279, 21.9], [4.564, 5.748, 19.557], [9.751, 9.9, 16.322], [0.475, 7.52, 20.003], [10.13, 0.534, 23.663], [4.832, 9.285, 21.704], [7.478, 9.149, 12.789], [2.288, 3.897, 18.419], [0.999, 4.029, 22.189], [2.438, 4.028, 23.716], [4.879, 7.533, 23.662], [8.835, 5.779, 23.289], [0.861, 0.527, 20.076], [7.689, 4.029, 23.718], [2.112, 2.279, 21.901], [10.088, 2.099, 19.49], [7.052, 7.562, 17.863], [3.425, 4.149, 20.117], [7.057, 4.199, 18.189], [2.981, 1.928, 18.73], [2.439, 0.528, 23.715], [8.21, 6.027, 18.639], [9.823, 8.294, 15.119], [8.267, 8.796, 18.9], [7.361, 2.28, 21.902], [3.584, 5.778, 23.29], [3.584, 9.277, 23.289], [6.249, 4.03, 22.19], [0.615, 2.813, 17.729], [9.896, 5.483, 19.562], [9.989, 9.549, 19.582], [2.111, 9.279, 21.901], [3.844, 6.793, 15.0], [5.912, 7.526, 19.921], [9.737, 5.56, 15.255], [0.757, 3.932, 20.055], [9.696, 0.606, 18.018], [6.054, 4.195, 20.056], [8.798, 3.697, 19.212], [7.361, 3.783, 13.648], [4.779, 2.471, 19.512], [0.998, 0.529, 22.19], [8.835, 2.279, 23.291], [10.13, 4.034, 23.659], [10.084, 2.286, 21.705], [0.398, 8.875, 17.729], [7.69, 7.529, 23.715], [0.999, 7.529, 22.187], [8.834, 9.279, 23.29], [2.439, 7.527, 23.713], [10.083, 9.288, 21.703], [10.082, 5.788, 21.704], [4.581, 9.097, 19.566], [2.907, 9.337, 18.382], [8.684, 0.658, 20.197], [1.865, 7.531, 18.511], [2.111, 5.778, 21.901], [5.683, 10.43, 15.882], [6.248, 7.529, 22.189], [6.491, 2.205, 18.347], [6.248, 0.528, 22.189], [5.795, 5.945, 17.772], [7.362, 5.778, 21.903], [10.13, 7.534, 23.66], [3.125, 5.996, 18.013], [3.584, 2.278, 23.291], [4.834, 2.285, 21.707], [4.879, 4.033, 23.662], [4.88, 0.53, 23.661], [4.832, 5.788, 21.705], [4.105, 5.239, 16.282], [0.64, 5.658, 18.025], [0.035, 3.26, 14.284], [0.486, 1.284, 13.841], [5.562, 4.836, 12.986], [7.582, 3.733, 16.298], [0.844, 0.474, 15.708], [3.326, 7.454, 19.98], [7.266, 7.393, 11.95], [8.909, 10.338, 10.946], [7.383, 0.34, 18.605], [2.31, 0.548, 17.376], [9.229, 4.561, 13.526], [5.538, 0.439, 19.964], [2.344, 4.203, 16.301], [6.289, 1.661, 15.071], [7.698, 10.197, 16.527], [3.949, 0.597, 16.447], [0.417, 4.119, 16.166], [4.556, 3.874, 17.925]]}, "structure_after_r2SCAN": {"cell_angstrom": [10.5, 10.5, 29.0], "elements": "O Si O Si O O O Si Si Si Si O O O O O O O Si O O O O O O O O Si Si O O O Si Si Si Si O O O O O Si O Si Si O O Si O O O Si Si Si O O Si O O O O O O O O O O Si Si O O Si O O O Hf Hf O O O O Hf Hf O O Hf O O O Hf Hf O Hf O O O O O O Hf Hf Hf O Hf Hf O O O O O O O O O Hf Hf Hf O O O O Hf Hf O O O Hf O O Hf O Hf Hf O Hf O O O O Hf O O O O Sc O O In In O O O In O In Sc Sc O O O O O Sc O", "tags": "00011100100010000111001100100010110000110000111000011111110011111011111012211122112222122111112111222211121111111112222122222211112121212212222211111111111111111111", "positions_angstrom": [[5.39, 8.342, 5.916], [2.246, 3.444, 6.0], [2.34, 6.485, 7.984], [3.561, 8.868, 11.05], [9.161, 5.164, 10.87], [3.302, 10.468, 10.826], [1.194, 2.421, 5.282], [0.856, 8.887, 6.498], [7.768, 4.608, 10.152], [4.861, 2.137, 6.614], [2.404, 6.354, 6.355], [0.125, 1.775, 7.607], [7.522, 7.145, 15.703], [1.341, 10.381, 6.061], [5.27, 7.155, 8.232], [6.27, 3.005, 6.626], [5.158, 4.375, 8.475], [3.117, 3.827, 9.937], [2.079, 1.031, 11.099], [5.511, 6.904, 13.009], [3.773, 2.955, 5.707], [7.704, 4.504, 8.51], [0.969, 0.339, 11.985], [3.602, 4.793, 12.369], [3.962, 6.274, 5.986], [1.108, 8.76, 8.096], [2.527, 8.028, 10.132], [6.443, 4.4, 7.479], [5.823, 9.786, 6.53], [7.312, 9.922, 5.941], [6.93, 0.791, 9.63], [1.628, 7.661, 5.76], [6.591, 3.195, 14.859], [6.731, 1.886, 10.799], [0.986, 2.712, 8.587], [5.941, 8.342, 9.087], [6.418, 5.698, 6.487], [5.719, 9.681, 8.158], [9.112, 0.424, 13.708], [8.439, 6.55, 13.162], [4.353, 1.982, 8.166], [0.433, 1.247, 6.104], [5.031, 0.62, 6.056], [8.786, 10.09, 6.493], [8.801, 6.99, 14.744], [5.088, 8.494, 10.47], [3.412, 8.354, 12.546], [1.553, 7.498, 8.997], [9.752, 8.802, 6.23], [9.444, 0.815, 5.642], [1.853, 4.984, 5.665], [2.637, 3.925, 11.509], [0.178, 5.124, 10.274], [4.346, 7.784, 13.798], [5.255, 4.163, 14.791], [2.509, 2.37, 11.986], [8.165, 0.02, 12.482], [5.291, 2.618, 10.571], [0.121, 3.906, 9.234], [8.699, 10.322, 8.109], [7.485, 8.515, 9.619], [6.666, 5.562, 10.865], [5.026, 9.104, 14.393], [0.38, 6.597, 9.652], [1.566, 1.662, 9.679], [2.088, 3.343, 7.599], [1.168, 4.696, 11.468], [8.078, 10.145, 9.581], [4.437, 3.172, 9.284], [7.812, 3.08, 10.638], [7.032, 1.188, 12.19], [5.295, 6.881, 6.63], [5.48, 9.175, 17.465], [7.493, 0.523, 23.359], [7.165, 9.273, 21.546], [4.366, 5.741, 19.233], [9.571, 9.953, 15.944], [0.289, 7.502, 19.63], [9.934, 0.528, 23.308], [4.636, 9.279, 21.35], [7.363, 9.192, 12.753], [2.117, 3.847, 18.128], [0.803, 4.023, 21.834], [2.242, 4.022, 23.361], [4.684, 7.527, 23.308], [8.639, 5.773, 22.934], [0.676, 0.515, 19.702], [7.493, 4.023, 23.363], [1.916, 2.273, 21.547], [9.891, 2.08, 19.162], [6.863, 7.554, 17.556], [3.253, 4.136, 19.804], [6.911, 4.194, 17.885], [2.803, 1.905, 18.471], [2.243, 0.522, 23.361], [8.023, 6.03, 18.328], [9.718, 8.283, 14.836], [8.069, 8.784, 18.588], [7.165, 2.274, 21.547], [3.388, 5.772, 22.936], [3.388, 9.271, 22.934], [6.053, 4.024, 21.836], [0.454, 2.754, 17.421], [9.721, 5.489, 19.22], [9.804, 9.528, 19.23], [1.915, 9.273, 21.546], [3.666, 6.815, 14.851], [5.716, 7.519, 19.563], [9.612, 5.569, 14.978], [0.574, 3.937, 19.706], [9.478, 0.608, 17.666], [5.875, 4.18, 19.701], [8.629, 3.7, 18.876], [7.288, 3.768, 13.402], [4.606, 2.448, 19.186], [0.802, 0.523, 21.835], [8.639, 2.273, 22.936], [9.934, 4.028, 23.305], [9.888, 2.28, 21.35], [0.221, 8.9, 17.386], [7.494, 7.523, 23.36], [0.803, 7.523, 21.833], [8.638, 9.273, 22.935], [2.243, 7.521, 23.359], [9.887, 9.282, 21.349], [9.887, 5.782, 21.349], [4.388, 9.087, 19.241], [2.737, 9.314, 18.044], [8.507, 0.648, 19.863], [1.688, 7.53, 18.152], [1.915, 5.772, 21.546], [5.497, 10.475, 15.662], [6.053, 7.523, 21.835], [6.299, 2.2, 17.972], [6.052, 0.522, 21.834], [5.614, 5.911, 17.442], [7.166, 5.772, 21.548], [9.934, 7.528, 23.305], [2.92, 5.958, 17.706], [3.388, 2.272, 22.936], [4.638, 2.279, 21.352], [4.683, 4.027, 23.307], [4.684, 0.524, 23.307], [4.637, 5.782, 21.351], [3.927, 5.171, 16.035], [0.42, 5.622, 17.645], [-0.088, 3.274, 14.005], [0.505, 1.344, 13.678], [5.53, 4.865, 12.834], [7.584, 3.694, 16.025], [0.777, 0.464, 15.479], [3.124, 7.448, 19.639], [7.121, 7.462, 11.868], [8.908, 10.308, 10.949], [7.207, 0.339, 18.278], [2.111, 0.539, 17.127], [9.14, 4.583, 13.272], [5.366, 0.434, 19.618], [2.157, 4.161, 15.994], [6.182, 1.665, 14.798], [7.52, 10.159, 16.205], [3.76, 0.655, 16.175], [0.228, 4.127, 15.943], [4.334, 3.834, 17.603]]}, "run_times": ["melt and quench of 2 cells with the learned potential PET-MAD, 64 runs (164 atoms): 2,557 to 7,213 s each on 4 vCPUs (AMD EPYC, Intel Xeon).", "r²SCAN relaxation, 128 runs (164 atoms): 101 to 719 s each on 16 vCPUs (AMD EPYC, Intel Xeon).", "HSE06 single point, 4 runs (164 atoms): 594 to 761 s each on 16 vCPUs (AMD EPYC, Intel Xeon)."]}